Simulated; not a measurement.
{"formula": "Ba2Pt2Al", "space_group": "R-3m", "property": "orbital make-up of the electronic states", "method": {"name": "r²SCAN+rVV10, with Löwdin's projections of the states", "program": "our DFT code", "known_error": "In our tests on 61 crystals, our DFT code and VASP agreed within 0.05 eV on a centre and 1 point on a share nine times in ten, but another choice of orbitals often changes a share by 10 to 60% of itself, and typically moves a centre by 0.1 eV, or by 0.3 for an early metal's d and 0.7 for a metal's p."}, "notes": ["Our DFT code projects the states on free atoms' orbitals, made orthogonal by Löwdin's method, and our own script averages over energy, so counts and shares are approximate.", "A shell's centre is the mean energy of the middle 80% of its filled states, over all its element's atoms, and its marks are the means around their 10% and 90% points. Its count includes its share of the bonds, so a formally empty shell has one too.", "Energies are from the Fermi level, and states are counted down to −12 eV, or −17 for Ba 5p and Al 3p. A shell may have gaps between its marks, so its centre is a mean and needn't be a level. Weight in a distant band can pull a mark far out, and the centre too.", "Densities of states are of both spins, and are converged to about 5%, except beside narrow peaks and in dips. Those at the Fermi level are averaged over about 0.1 eV, so beside a steep edge they take in its tail.", "The rest of the states lies in shells that aren't named, such as most elements' outer s, or in no orbital, as between the atoms. Most metals' empty p shells aren't projected on, so their neighbours' counts and shares take in part of that weight.", "The empty d shell of Ba is projected on for the shares, and not for the counts.", "The d shell of Ba is wide enough to take in part of the neighbours' states, so its weight at the Fermi level can be too high.", "These states are calculated without spin–orbit coupling, which would split Ba 5p and Pt 5d."], "caution": "The crystal's structure or ground state is in some doubt; see the notes after the results.", "values": {"filled_shells": {"Ba 5p": {"electrons_per_atom": 6.0, "centre_eV": -14.12, "lower_mark_eV": -14.3, "upper_mark_eV": -13.9}, "Pt 5d": {"electrons_per_atom": 9.2, "centre_eV": -3.39, "lower_mark_eV": -5.2, "upper_mark_eV": -2.0}, "Al 3p": {"electrons_per_atom": 2.3, "centre_eV": -3.61, "lower_mark_eV": -7.2, "upper_mark_eV": -0.6}}, "states_at_the_fermi_level_per_eV_per_atom": 0.55, "mean_states_per_eV_per_atom_in_ranges_from_the_fermi_level": {"−1.5 to 0 eV": 0.43, "−0.3 to 0 eV": 0.48, "0 to 0.3 eV": 0.59, "0 to 1.5 eV": 0.78}, "shares_at_the_fermi_level_percent": {"Ba 5d": 46, "Al 3p": 20, "Pt 5d": 11, "the rest": 24}, "states_at_the_fermi_level_per_eV_per_atom_of_its_element": {"Ba 5d": 0.62, "Pt 5d": 0.15, "Al 3p": 0.54}}, "structure": {"cell": {"a": 4.348, "c": 29.051}, "sites": [["Ba", "6c", 0, 0, 0.4258], ["Pt", "6c", 0, 0, 0.311], ["Al", "3a", 0, 0, 0]], "relaxed_in": "r²SCAN+rVV10", "starting_structure": "a calculated one from the Alexandria database"}, "ground_state": {"method": "r²SCAN+rVV10", "program": "our DFT code", "energy_above_hull_meV_per_atom": 61, "magnetic_order": "ferromagnetic", "kind_of_order_is_decided_in_this_method": false}, "notes_on_the_results": {"notes": ["Within 1.5 eV of the Fermi level the density of states, per eV and atom and averaged over about 0.1 eV, is highest (1.21) at +1.05 eV. It stays above half of that from +0.48 to +1.43 eV. Within 1.5 eV of the Fermi level it is lowest (0.26) at −1.25 eV.", "The remaining notes are on the crystal's structure and ground state.", "Another structure of this formula, one built by analogy with a form of Ca₂Pt₂Al, in space group C2/c, lies 29 meV per atom below the crystal.", "The magnetic order is undecided, since no order with opposed spins was tried. DFT often gives a metal weak moments that the real one lacks, so this one's may not be real."]}, "run_times": {"this_property": ["Our DFT code, r²SCAN+rVV10 single point with density of states, 2 runs (5 atoms, 10×10×10 k-mesh, 18×18×18 k-mesh for the density of states, spin-polarised): 64 to 90 s each on 16 vCPUs (AMD EPYC).", "Of these, the runs added for the analysis of the shells (methods run: r²SCAN+rVV10) used 24 vCPU-minutes.", "Of these, the runs added for the analysis of the Fermi level (methods run: r²SCAN+rVV10) used 17 vCPU-minutes.", "A calculation may also rest on runs that weren't added for it."]}}